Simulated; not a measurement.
{"material": "Hf0.5Zr0.5O2 with La on 6.25% of the cation sites and compensating vacancies on 1.56% of the O sites, as a (001) film at 0% biaxial strain", "wanted": "its permittivity, stiffness and piezoelectric constants", "series": ["Hf0.5Zr0.5O2 with 2 X on cation sites and 1 anion vacancy, in a cell of 32 formula units, as a (001) film at 0% strain: the element X changes", "Fluorite oxides with 2 La on cation sites and 1 anion vacancy, in a cell of 32 formula units, as a (001) film at 0% strain: the host changes", "Hf0.5Zr0.5O2 with 2n La on cation sites and n anion vacancies, in a cell of 32 formula units, as a (001) film at 0% strain: the number n changes", "Hf0.5Zr0.5O2 with 2 La on cation sites and 1 anion vacancy, in a cell of 32 formula units, as a (001) film: the strain changes"], "method": "Plane-wave PAW DFT in our DFT code, at 0 K, in a neutral periodic cell of 32 formula units, Hf15Zr15La2O63, with a smooth cutoff centred at 570 eV (510 in HSE06). Structures were searched with the learned potential PET-MAD, and relaxed on the forces of r²SCAN+rVV10. The cations are in one fixed quasi-random arrangement. Vacancies and guest anions are on the lowest sites that a search of each stress-free phase found. The search for the tetragonal phase leans against forms in which Hf and Zr lose their eighth bond, so such a form can lie lower. The film is a bulk cell with no surfaces, whose plane is held at this strain from the same composition's stress-free polar phase (positive is tensile). It can stretch and shear out of that plane. The other phases are clamped to that plane, each in the lowest of the orientations that fit it best. One that wasn't found may last in an orientation that fits less well. Values in r²SCAN, PBEsol and LDA are each relaxed again in that functional, on its own lattice. Gaps are between the last filled and the first empty level on four k-points that include Γ, after a search for lower electronic states, and HSE06's are on the r²SCAN+rVV10 structures. Optical permittivities and Born charges are by perturbation theory, on k-points that our DFT code refines. The ions' harmonic response, the stiffness and the Berry phases are by finite differences on the k-point (¼, ¼, ¼).", "definitions": "Permittivities are relative and at fixed strain, stiffnesses are at fixed field, and piezoelectric constants are the proper ones. All are those of one domain, with no part from moving walls, hopping defects or a change of phase. Axes 1, 2 and 3 are x, y and z, which lie along or near each cell's a, b and c. In the polar phase a is the long axis, and c points along the polarisation as counted from the fluorite structure. The tetragonal phase has a cell like the fluorite's, and its fourfold axis is that of its largest shift, which is usually a. d33f is along the normal of the film, with the plane across it clamped. A mean is a third of the trace. Stiffnesses are the slopes of the stress in the strained state, and C13 is that of σ3. The effective polar frequency is that at which one vibration with all the Born charges' strength would give the ions' part of the permittivity. The shifts are means along axis 3, for a field or a strain along it, and linearity is tested only there. Coordinations are Hoppe's effective ones.", "known_errors": ["Mean errors of r²SCAN+rVV10 against measurements at room temperature, with marks that were set beforehand: monoclinic and polar fluorites' static permittivity, 17% on 4 values (mark 25%); bulk yttria-stabilised zirconia's static permittivity, 21% on 4 values (mark 20%) and 44% on 1 change with doping, which misses; doped tetragonal and cubic films' static permittivity, 41% on 6 values (mark 25%), which misses; yttria-stabilised zirconia's optical permittivity, 9% on 1 value (mark 10%).", "For HfO2 and its alloys alone, the sizes were off by these amounts: static permittivity −31 to +145% (8 values).", "For ZrO2 and its alloys alone, the sizes were off by these amounts: static permittivity −11 to +27% (6 values); optical permittivity +9% (1 value).", "Laboratories differ by up to about half on these permittivities. Stiffnesses, piezoelectric constants, strained films and uncompensated vacancies weren't checked against measurements.", "Against denser k-meshes, in one or two doped cells, the semilocal permittivities, stiffnesses and e33 moved by 0.2% at most, and the shears' e by under 2%, but the one k-point splits tetragonal HfO2's two equal principal values by up to 6%.", "In 16 polar cells VASP, along our DFT code's patterns of shifts, differed on average by 2.9% in the ions' part of ε33, 3.7% in e33 and 0.6% in C33.", "In 3 doped hafnias, the standard deviation between two or three quasi-random arrangements was 0 to 2% in the monoclinic phase's mean static permittivity, 1 to 5% in the polar one's, 18 to 39% in the tetragonal one's and 7 to 43% in e33.", "In 5 doped zirconias, the standard deviation between two or three quasi-random arrangements was 0 to 1% in the monoclinic phase's mean static permittivity, 1 to 10% in the polar one's, 2 to 7% in the tetragonal one's and 3 to 32% in e33."], "phases": {"polar orthorhombic (Pca2₁)": {"mean_static_permittivity": {"r²SCAN+rVV10": 23.8, "r²SCAN": 24.7, "PBEsol": 25.2, "LDA": 23.7}, "static_permittivity_normal_to_the_film": {"r²SCAN+rVV10": 25.6, "r²SCAN": 26.4, "PBEsol": 26.5, "LDA": 25.0}, "static_permittivity_11_22_33": {"r²SCAN+rVV10": [21.0, 24.8, 25.6], "r²SCAN": [21.7, 25.9, 26.4], "PBEsol": [22.2, 26.8, 26.5], "LDA": [20.9, 25.1, 25.0]}, "mean_optical_permittivity": {"r²SCAN+rVV10": 4.86, "r²SCAN": 4.83, "PBEsol": 5.29, "LDA": 5.29}, "e33_C_per_m2": {"r²SCAN+rVV10": -1.53, "r²SCAN": -1.39, "PBEsol": -1.46, "LDA": -1.66}, "e31_C_per_m2": {"r²SCAN+rVV10": -1.59, "r²SCAN": -1.86, "PBEsol": -1.5, "LDA": -1.17}, "e32_C_per_m2": {"r²SCAN+rVV10": -1.72, "r²SCAN": -1.71, "PBEsol": -1.61, "LDA": -1.56}, "e15_C_per_m2": {"r²SCAN+rVV10": -0.3, "r²SCAN": -0.39, "PBEsol": -0.29, "LDA": -0.18}, "e24_C_per_m2": {"r²SCAN+rVV10": 0.62, "r²SCAN": 0.61, "PBEsol": 0.66, "LDA": 0.69}, "d33f_pm_per_V": {"r²SCAN+rVV10": -4.35, "r²SCAN": -3.91, "PBEsol": -4.26, "LDA": -4.7}, "C11_C22_C33_GPa": {"r²SCAN+rVV10": [357, 364, 364], "r²SCAN": [334, 362, 367], "PBEsol": [343, 352, 353], "LDA": [379, 370, 364]}, "C23_C13_C12_GPa": {"r²SCAN+rVV10": [124, 111, 139], "r²SCAN": [122, 103, 129], "PBEsol": [122, 111, 137], "LDA": [130, 127, 155]}, "C44_C55_C66_GPa": {"r²SCAN+rVV10": [87, 81, 114], "r²SCAN": [85, 75, 109], "PBEsol": [81, 76, 108], "LDA": [86, 84, 117]}, "gap_eV": {"r²SCAN+rVV10": 3.94, "r²SCAN": 3.98, "PBEsol": 3.47, "LDA": 3.45, "HSE06": 5.01}, "lattice_constants_A": {"r²SCAN+rVV10": [5.281, 5.066, 5.109], "r²SCAN": [5.298, 5.078, 5.124], "PBEsol": [5.271, 5.06, 5.102], "LDA": [5.225, 5.022, 5.059]}, "what_explains_them_in_r²SCAN+rVV10": {"angles_deg": [89.7, 90.0, 90.0], "volume_per_cation_site_A3": 34.17, "density_g_per_cm3": 8.096, "by_element": {"La": {"coordination": 6.5, "bond_A": 2.393, "bader_charge_e": 2.14, "mean_born_charge_e": 4.3, "shift_against_O_pm_per_MV_per_cm": 1.0, "shift_against_O_pm_per_percent_of_strain": -2.01}, "Hf": {"coordination": 6.7, "bond_A": 2.133, "bader_charge_e": 2.73, "mean_born_charge_e": 5.23, "shift_against_O_pm_per_MV_per_cm": 0.85, "shift_against_O_pm_per_percent_of_strain": -1.08}, "Zr": {"coordination": 6.5, "bond_A": 2.141, "bader_charge_e": 2.68, "mean_born_charge_e": 5.29, "shift_against_O_pm_per_MV_per_cm": 0.88, "shift_against_O_pm_per_percent_of_strain": -1.1}, "O": {"coordination": 3.3, "bond_A": 2.141, "bader_charge_e": -1.36, "mean_born_charge_e": -2.64}}, "mean_stress_in_the_plane_GPa": 0.0, "anions'_mean_polar_shift_A": 0.277, "vacancies'_and_guest_anions'_sites": [{"what": "anion vacancy", "bonded_sites": ["Hf", "La", "Zr"], "nearest_dopant_A": 2.0}], "effective_polar_frequency_per_cm": 296, "ions'_part_of_the_permittivity_33": {"linear": 20.8, "between fields of ±1 MV/cm": 20.8}, "with_the_ions_clamped": {"e33_C_per_m2": 0.6, "C33_GPa": 422}, "ions'_part_of_e33_C_per_m2": {"linear": -2.13, "between strains of ±0.5%": -2.14}}}, "tetragonal (P4₂/nmc)": {"not_found": "It distorted past our own limits for counting it as that phase. It ended 0.29 Å rms from the pure tetragonal phase, with 1 atom over 0.7 Å from its sites, and 39% of the way to the polar phase."}, "monoclinic (P2₁/c)": {"orientation": "It has its long axis (when stress-free) along the film's normal and its twofold axis in the film's plane.", "mean_static_permittivity": {"r²SCAN+rVV10": 19.2, "r²SCAN": 19.7, "PBEsol": 20.1, "LDA": 19.0}, "static_permittivity_normal_to_the_film": {"r²SCAN+rVV10": 16.5, "r²SCAN": 16.9, "PBEsol": 17.0, "LDA": 16.1}, "static_permittivity's_principal_values": {"r²SCAN+rVV10": [16.1, 20.5, 21.1], "r²SCAN": [16.5, 21.2, 21.5], "PBEsol": [16.7, 21.5, 22.2], "LDA": [15.8, 20.1, 21.1]}, "mean_optical_permittivity": {"r²SCAN+rVV10": 4.75, "r²SCAN": 4.71, "PBEsol": 5.14, "LDA": 5.15}, "gap_eV": {"r²SCAN+rVV10": 4.01, "r²SCAN": 4.05, "PBEsol": 3.53, "LDA": 3.49, "HSE06": 5.07}, "lattice_constants_A": {"r²SCAN+rVV10": [5.281, 5.066, 5.274], "r²SCAN": [5.298, 5.078, 5.31], "PBEsol": [5.271, 5.06, 5.289], "LDA": [5.225, 5.022, 5.233]}, "what_explains_them_in_r²SCAN+rVV10": {"angles_deg": [98.1, 90.1, 90.0], "volume_per_cation_site_A3": 34.92, "density_g_per_cm3": 7.922, "by_element": {"La": {"coordination": 6.1, "bond_A": 2.362, "bader_charge_e": 2.13, "mean_born_charge_e": 4.32, "shift_against_O_pm_per_MV_per_cm": 0.69}, "Hf": {"coordination": 6.6, "bond_A": 2.128, "bader_charge_e": 2.72, "mean_born_charge_e": 5.16, "shift_against_O_pm_per_MV_per_cm": 0.47}, "Zr": {"coordination": 6.6, "bond_A": 2.139, "bader_charge_e": 2.68, "mean_born_charge_e": 5.23, "shift_against_O_pm_per_MV_per_cm": 0.48}, "O": {"coordination": 3.3, "bond_A": 2.139, "bader_charge_e": -1.35, "mean_born_charge_e": -2.61}}, "mean_stress_in_the_plane_GPa": -0.8, "vacancies'_and_guest_anions'_sites": [{"what": "anion vacancy", "bonded_sites": ["Hf", "La", "Zr"], "nearest_dopant_A": 2.1}], "effective_polar_frequency_per_cm": 335, "ions'_part_of_the_permittivity_33": {"linear": 11.9, "between fields of ±1 MV/cm": 11.9}}}}, "r²SCAN+rVV10_structure_of_the_polar_phase": {"cell_A": [[10.562, 0.0, 0.0], [0.0, 10.132, 0.0], [0.006, 0.049, 10.218]], "fractional_positions": {"La": "0.9933 0.0001 0.9937; 0.7528 0.5074 0.7513", "Hf": "0.9844 0.9899 0.5005; 0.0202 0.7569 0.2486; 0.9837 0.4893 0.4968; 0.0127 0.2602 0.7475; 0.7358 0.7605 0.4931; 0.7341 0.2561 0.5001; 0.4981 0.7637 0.7403; 0.5150 0.7581 0.2479; 0.4863 0.4888 0.0054; 0.4863 0.4874 0.5038; 0.5147 0.2525 0.7519; 0.2670 0.9908 0.2488; 0.2382 0.7537 0.9993; 0.2334 0.7576 0.4962; 0.2349 0.2630 0.0049", "Zr": "0.0202 0.7521 0.7446; 0.9887 0.4885 0.0002; 0.0179 0.2617 0.2548; 0.7631 0.9850 0.7427; 0.7668 0.9946 0.2565; 0.7390 0.7667 0.0187; 0.7663 0.4908 0.2504; 0.7333 0.2577 0.0030; 0.4847 0.9919 0.9981; 0.4834 0.9932 0.4972; 0.5158 0.2583 0.2520; 0.2596 0.9914 0.7502; 0.2669 0.4851 0.7487; 0.2691 0.4921 0.2537; 0.2340 0.2553 0.5003", "O": "0.8540 0.8366 0.8657; 0.8839 0.8490 0.6209; 0.8700 0.8550 0.3763; 0.8769 0.8458 0.1348; 0.9503 0.5848 0.8169; 0.8256 0.5946 0.5465; 0.9388 0.5856 0.3085; 0.8104 0.5836 0.0468; 0.8741 0.3380 0.8801; 0.8838 0.3527 0.6206; 0.8650 0.3558 0.3766; 0.8846 0.3606 0.1294; 0.9263 0.0850 0.7857; 0.8102 0.0804 0.5558; 0.9364 0.0901 0.3208; 0.8067 0.0958 0.0838; 0.6132 0.8585 0.8735; 0.6279 0.8864 0.6233; 0.6142 0.8902 0.3752; 0.6314 0.9000 0.1280; 0.5843 0.6454 0.5910; 0.6870 0.6642 0.3145; 0.5719 0.6557 0.0745; 0.6074 0.3779 0.8832; 0.6259 0.3789 0.6216; 0.6189 0.3964 0.3765; 0.6331 0.3935 0.1280; 0.6753 0.1421 0.8294; 0.5679 0.1510 0.5760; 0.6800 0.1601 0.3256; 0.5602 0.1591 0.0742; 0.3641 0.8544 0.8711; 0.3783 0.8558 0.6183; 0.3647 0.8542 0.3704; 0.3891 0.8549 0.1208; 0.4627 0.5891 0.8256; 0.3281 0.5951 0.5757; 0.4382 0.5927 0.3278; 0.3240 0.5910 0.0734; 0.3658 0.3563 0.8756; 0.3845 0.3526 0.6261; 0.3697 0.3572 0.3783; 0.3832 0.3544 0.1270; 0.4288 0.0862 0.8188; 0.3164 0.0901 0.5723; 0.4328 0.0896 0.3210; 0.3151 0.0875 0.0690; 0.1251 0.8761 0.8639; 0.1335 0.8924 0.6186; 0.1160 0.8935 0.3741; 0.1468 0.8810 0.1308; 0.1978 0.6507 0.8218; 0.0747 0.6534 0.5676; 0.1855 0.6582 0.3221; 0.0669 0.6613 0.0667; 0.1196 0.3885 0.8765; 0.1341 0.3918 0.6271; 0.1191 0.3947 0.3776; 0.1388 0.4056 0.1273; 0.1721 0.1496 0.8332; 0.0669 0.1588 0.5681; 0.1870 0.1580 0.3229; 0.0754 0.1801 0.0842"}}, "run_times": ["one phase's search with PET-MAD, and its r²SCAN+rVV10 relaxations in our DFT code, 6 runs (95 atoms): 694 to 3,458 s each on 4 vCPUs (AMD EPYC).", "one phase's r²SCAN+rVV10 relaxations in our DFT code as a clamped film, with starts and steps from PET-MAD, 3 runs (95 atoms): 154 to 742 s each on 8 vCPUs (AMD EPYC, Intel Xeon).", "r²SCAN+rVV10 relaxations and responses to fields and strains, for 2 phases, in our DFT code (95 atoms): 4,560 s on 16 vCPUs (Intel Xeon Platinum 8375C).", "the phases relaxed again in r²SCAN, in our DFT code, with steps from PET-MAD (95 atoms): 284 s on 8 vCPUs (Intel Xeon).", "r²SCAN relaxations and responses to fields and strains, for 2 phases, in our DFT code (95 atoms): 2,074 s on 16 vCPUs (AMD EPYC 9755).", "the phases relaxed again in PBEsol, in our DFT code, with steps from PET-MAD (95 atoms): 147 s on 8 vCPUs (AMD EPYC).", "PBEsol relaxations and responses to fields and strains, for 2 phases, in our DFT code (95 atoms): 1,205 s on 16 vCPUs (Intel Xeon 6975P-C).", "the phases relaxed again in LDA, in our DFT code, with steps from PET-MAD (95 atoms): 122 s on 8 vCPUs (AMD EPYC).", "LDA relaxations and responses to fields and strains, for 2 phases, in our DFT code (95 atoms): 1,089 s on 16 vCPUs (Intel Xeon 6975P-C).", "HSE06 single points in our DFT code, with a search for lower electronic states (95 atoms): 811 s on 16 vCPUs (Intel Xeon)."]}